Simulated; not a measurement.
{"formula": "TiRhPdGe", "space_group": "I-4m2", "property": "orbital make-up of the electronic states", "method": {"name": "r²SCAN, with Löwdin's projections of the states", "program": "our DFT code", "known_error": "In our tests on 61 crystals, our DFT code and VASP agreed within 0.05 eV on a centre and 1 point on a share nine times in ten, but another choice of orbitals often changes a share by 10 to 60% of itself, and typically moves a centre by 0.1 eV, or by 0.3 for an early metal's d and 0.7 for a metal's p."}, "notes": ["Our DFT code projects the states on free atoms' orbitals, made orthogonal by Löwdin's method, and our own script averages over energy, so counts and shares are approximate.", "A shell's centre is the mean energy of the middle 80% of its filled states, over all its element's atoms, and its marks are the means around their 10% and 90% points. Its count includes its share of the bonds, so a formally empty shell has one too.", "Energies are from the Fermi level, and states are counted down to −12 eV, or −17 for Ti 3d, Ge 4s and Ge 4p. A shell may have gaps between its marks, so its centre is a mean and needn't be a level. Weight in a distant band can pull a mark far out, and the centre too.", "Densities of states are of both spins, and are converged to about 5%, except beside narrow peaks and in dips. Those at the Fermi level are averaged over about 0.1 eV, so beside a steep edge they take in its tail.", "The rest of the states lies in shells that aren't named, such as most elements' outer s, or in no orbital, as between the atoms. Most metals' empty p shells aren't projected on, so their neighbours' counts and shares take in part of that weight."], "caution": "The crystal's structure or ground state is in some doubt; see the notes after the results.", "values": {"filled_shells": {"Ti 3d": {"electrons_per_atom": 2.8, "centre_eV": -2.53, "lower_mark_eV": -5.7, "upper_mark_eV": -0.3}, "Rh 4d": {"electrons_per_atom": 8.4, "centre_eV": -3.04, "lower_mark_eV": -5.3, "upper_mark_eV": -1.4}, "Pd 4d": {"electrons_per_atom": 9.2, "centre_eV": -4.13, "lower_mark_eV": -5.7, "upper_mark_eV": -2.1}, "Ge 4s": {"electrons_per_atom": 1.4, "centre_eV": -9.7, "lower_mark_eV": -10.8, "upper_mark_eV": -3.6}, "Ge 4p": {"electrons_per_atom": 3.0, "centre_eV": -4.15, "lower_mark_eV": -6.3, "upper_mark_eV": -0.9}}, "states_at_the_fermi_level_per_eV_per_atom": 0.66, "mean_states_per_eV_per_atom_in_ranges_from_the_fermi_level": {"−1.5 to 0 eV": 0.46, "−0.3 to 0 eV": 0.78, "0 to 0.3 eV": 0.57, "0 to 1.5 eV": 0.84}, "shares_at_the_fermi_level_percent": {"Ti 3d": 35, "Rh 4d": 29, "Pd 4d": 16, "Ge 4p": 15, "Ge 4s": 1, "the rest": 4}, "states_at_the_fermi_level_per_eV_per_atom_of_its_element": {"Ti 3d": 0.94, "Rh 4d": 0.76, "Pd 4d": 0.43, "Ge 4s": 0.018, "Ge 4p": 0.41}}, "structure": {"cell": {"a": 3.902, "c": 7.595}, "sites": [["Ti", "2a", 0, 0, 0], ["Rh", "2c", 0, 0.5, 0.25], ["Pd", "2d", 0, 0.5, 0.75], ["Ge", "2b", 0, 0, 0.5]], "relaxed_in": "r²SCAN", "starting_structure": "a calculated one from the Alexandria database"}, "ground_state": {"method": "r²SCAN", "program": "our DFT code", "energy_above_hull_meV_per_atom": 78, "magnetic_order": "antiferromagnetic", "kind_of_order_is_decided_in_this_method": false}, "notes_on_the_results": {"notes": ["Within 1.5 eV of the Fermi level the density of states, per eV and atom and averaged over about 0.1 eV, is highest (1.35) at +1.05 eV. Within 1.5 eV of the Fermi level it is lowest (0.17) at −0.45 eV.", "The remaining notes are on the crystal's structure and ground state.", "The magnetic order is undecided, since the lowest states are too close to rank with confidence. Only some starts reach its moments, and DFT often gives such a metal moments that the real one lacks, so this one's may not be real."]}, "run_times": {"this_property": ["Our DFT code, r²SCAN single point with density of states (8 atoms, 10×10×10 k-mesh, 19×19×19 k-mesh for the density of states, spin-polarised): 4.3 min on 16 vCPUs (AMD EPYC)."]}}